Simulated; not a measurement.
{"formula": "YSF", "space_group": "C2/m", "property": "Bader charges", "method": {"name": "r²SCAN, with Bader's analysis of the density", "program": "our DFT code", "known_error": "In our tests on over 100 crystals, our DFT code's and VASP's mean charges of an element differed by 0.01 e in the median, and by about 0.3 e at most, in perchlorates, where our DFT code's match a calculation with all the electrons."}, "notes": ["A Bader charge is not an oxidation state: in a salt it's usually smaller, and in an alloy it also counts how the atoms share the space.", "Our own script averages the atoms' charges, and gives any maximum of the density on a bond between two like atoms of a non-metal or metalloid to those atoms.", "The remaining notes are on the crystal's structure and ground state.", "The gap in r²SCAN is typically 20 to 30% too narrow, by our tests."], "caution": "The crystal's structure or ground state is in some doubt; see the notes after the results.", "structure": {"cell": {"a": 9.191, "b": 3.932, "c": 6.689, "beta": 105.28}, "sites": [["Y", "4i", 0.199, 0, 0.2472], ["S", "4i", 0.109, 0, 0.8247], ["F", "4i", 0.3397, 0, 0.5886]], "relaxed_in": "r²SCAN", "starting_structure": "a calculated one from the Alexandria database"}, "values": {"mean_charges_e": {"Y": 2.19, "S": -1.35, "F": -0.83}, "mean_basin_volumes_Å3": {"Y": 13.7, "S": 30.8, "F": 13.8}}, "ground_state": {"method": "r²SCAN", "program": "our DFT code", "energy_above_hull_meV_per_atom": 70, "magnetic_order": "none"}, "notes_on_the_results": {"notes": ["The remaining notes are on the crystal's structure and ground state.", "The crystal lies 70 meV per atom above another structure of this formula, one from the Materials Project in space group P4/nmm."]}, "run_times": {"this_property": ["Our DFT code, r²SCAN single point with Bader charges (6 atoms, 384 k-points): 26 s on 4 vCPUs (Intel Xeon)."]}}